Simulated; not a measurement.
{"formula": "Na2Co2(C2O4)3·2H2O", "space_group": "P2_1/c", "property": "orbital make-up of the electronic states", "method": {"name": "r²SCAN+U+rVV10 (U = 2.3 eV on Co), with Löwdin's projections of the states", "program": "our DFT code", "known_error": "In our tests on eleven compounds of Cr to Ni, VASP's U, which acts on other orbitals than our DFT code's, gave the d states 1 to 9 points more of the valence edge, in one made the lowest empty state another band's, and moved the d states' centre up by up to 0.4 eV and the anion's p down by up to 0.6 in the five where those were compared, while another choice of orbitals often changes a share by 10 to 60% of itself."}, "notes": ["Our DFT code projects the states on free atoms' orbitals, made orthogonal by Löwdin's method, and our own script averages over energy, so counts and shares are approximate.", "A shell's centre is the mean energy of the middle 80% of its filled states, over all its element's atoms, and its marks are the means around their 10% and 90% points. Its count includes its share of the bonds, so a formally empty shell has one too.", "Energies are from the valence-band top, and states are counted down to −12 eV. A shell may have gaps between its marks, so its centre is a mean and needn't be a level. Weight in a distant band can pull a mark far out, and the centre too.", "The U lowers the filled states of the shell that it acts on and raises the empty ones, so these figures depend on its size.", "The shares of the highest filled and the lowest empty state are means over any states that are degenerate with them. Those within 0.3 eV can differ, since a flatter band nearby can outweigh that state.", "The rest of the states lies in shells that aren't named, such as most elements' outer s, or in no orbital, as between the atoms. Most metals' empty p shells aren't projected on, so their neighbours' counts and shares take in part of that weight.", "The remaining notes are on the crystal's structure and ground state.", "In our tests on oxides, the gap in r²SCAN with a U missed measured ones by 0.5 eV on average, and was about as often too wide as too narrow.", "r²SCAN+U+rVV10 can choose the wrong magnetic order, or give one to a crystal that really has none."], "caution": "Some of these results are doubtful; see the notes after them.", "values": {"filled_shells": {"Co 3d": {"electrons_per_atom": 7.2, "centre_eV": -2.11, "lower_mark_eV": -5.0, "upper_mark_eV": -0.1}, "H 1s": {"electrons_per_atom": 0.4, "centre_eV": -7.81, "lower_mark_eV": -8.6, "upper_mark_eV": -4.5}, "C 2p": {"electrons_per_atom": 1.9, "centre_eV": -6.86, "lower_mark_eV": -11.2, "upper_mark_eV": -3.1}, "O 2p": {"electrons_per_atom": 4.8, "centre_eV": -4.01, "lower_mark_eV": -7.9, "upper_mark_eV": -1.1}}, "shares_within_0.3_eV_of_the_valence_band_top_percent": {"Co 3d": 59, "O 2p": 37, "C 2p": 2, "the rest": 2}, "shares_within_0.3_eV_of_the_conduction_band_bottom_percent": {"C 2p": 42, "O 2p": 41, "Co 3d": 13, "the rest": 4}, "shares_of_the_highest_filled_state_percent": {"Co 3d": 54, "O 2p": 43, "C 2p": 2, "the rest": 2}, "shares_of_the_lowest_empty_state_percent": {"C 2p": 37, "O 2p": 35, "Co 3d": 22, "the rest": 5}}, "structure": {"cell": {"a": 5.868, "b": 15.486, "c": 6.81, "beta": 99.61}, "sites": [["Na", "4e", 0.0371, 0.1834, 0.1875], ["Co", "4e", 0.2365, 0.1001, 0.7865], ["H", "4e", 0.3334, 0.026, 0.1409], ["H", "4e", 0.4661, 0.117, 0.1513], ["C", "4e", 0.002, 0.5369, 0.0766], ["C", "4e", 0.2918, 0.6503, 0.7116], ["C", "4e", 0.44, 0.7334, 0.7461], ["O", "4e", 0.0771, 0.6607, 0.672], ["O", "4e", 0.1089, 0.1041, 0.4816], ["O", "4e", 0.1145, 0.5251, 0.248], ["O", "4e", 0.3238, 0.0857, 0.0919], ["O", "4e", 0.3484, 0.2246, 0.7639], ["O", "4e", 0.3437, 0.6983, 0.2826], ["O", "4e", 0.4015, 0.5801, 0.726]], "relaxed_in": "r²SCAN+U+rVV10 (U = 2.3 eV on Co)", "starting_structure": "a measured one from the Crystallography Open Database"}, "ground_state": {"method": "r²SCAN+U+rVV10", "program": "our DFT code", "energy_above_hull_meV_per_atom": 76, "magnetic_order": "antiferromagnetic"}, "notes_on_the_results": {"notes": ["What a shell has below the lowest energy that is counted, as in the 2s bands of N, O and F, is left out, so its count can be short. That limit may run through a band here, so the marks and centres of C 2p may depend on it.", "The remaining notes are on the crystal's structure and ground state.", "The electrons with a U may settle in several states, and this is the lowest that a search found in this cell."]}, "run_times": {"this_property": ["Our DFT code, r²SCAN+U+rVV10 single point with density of states (112 atoms, 3×3×3 k-mesh, 168-point k-mesh for the density of states, spin-polarised): 52 min on 16 vCPUs (AMD EPYC)."]}}